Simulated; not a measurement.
{"formula": "Ga2Se3", "space_group": "P6_122", "property": "spin–orbit splittings at the band edges", "method": {"name": "r²SCAN with spin–orbit coupling", "program": "dft", "known_error": "In our tests on 11 semiconductors with no atom heavier than tellurium, r²SCAN's split-off energies were typically 5% under the measured ones (in Carrier and Wei, arXiv:cond-mat/0403409), while its gaps are usually too narrow, and its spin splittings have had only one test against measurement (Sakano et al., arXiv:1205.3005)."}, "notes": ["The bands, and so the gap, were made self-consistent with spin–orbit coupling, with no atom moved.", "The remaining notes are on the crystal's structure and ground state.", "The gap in r²SCAN+rVV10 is typically 20 to 30% too narrow, by our tests."], "caution": "The crystal's structure or ground state is in some doubt; see the notes after the results.", "structure": {"cell": {"a": 6.699, "c": 19.153}, "sites": [["Ga", "12c", 0.0078, 0.3139, 0.0279], ["Se", "6a", 0.6453, 0, 0], ["Se", "12c", 0.0449, 0.3512, 0.1572]], "relaxed_in": "r²SCAN+rVV10", "starting_structure": "a guess, made by putting other elements into another crystal's structure, and relaxing or resizing it with learned potentials"}, "values": {"r²SCAN_gap_without_the_coupling_eV": 1.64, "r²SCAN_gap_with_the_coupling_eV": 1.61, "valence_top_at": "Γ", "conduction_bottom_at": "Γ", "valence_spin_splitting_meV": 0, "valence_spin_splitting_coefficient_α_eV_Å": "under 0.05", "conduction_spin_splitting_meV": 0, "conduction_spin_splitting_coefficient_α_eV_Å": "under 0.05"}, "measured": ["Measured on Ga2Se3 (β, Cc): band gap 1.98 eV (300 K, electrical).", "Measured on Ga2Se3 (phase not stated): band gap 2.0 eV."], "ground_state": {"method": "r²SCAN+rVV10", "program": "dft", "energy_above_hull_meV_per_atom": 34, "magnetic_order": "none"}, "notes_on_the_results": {"notes": ["Without the coupling, neither edge is a threefold level that lies clear of the other bands, so no split-off energy is given.", "Spins at the valence edge: the band's two branches lie within 1 meV of each other. Near Γ they have no splitting that is linear in k, or one with a coefficient under 0.05 eV Å. The fit gives about 0.032, which is too small to be resolved here.", "Spins at the conduction edge: the band's two branches lie within 1 meV of each other. Near Γ they have no splitting that is linear in k, or one with a coefficient under 0.05 eV Å. The fit gives about 0.026, which is too small to be resolved here.", "The remaining notes are on the crystal's structure and ground state.", "The crystal lies 34 meV per atom above another structure of this formula, a measured one (COD 2020137) in space group Cc."]}, "run_times": {"this_property": ["r²SCAN single point (30 atoms, 32 k-points): 36 s on 4 vCPUs (AMD EPYC).", "r²SCAN single point (30 atoms, 72 k-points): 23 s on 16 vCPUs (AMD EPYC).", "r²SCAN single point with band energies (30 atoms, 32 k-points, bands at 26 k-points): 36 s on 16 vCPUs (Intel Xeon).", "r²SCAN single point with band energies (30 atoms, 32 k-points, bands at 3 k-points): 43 s on 4 vCPUs (AMD EPYC).", "r²SCAN+SOC single point with band energies (30 atoms, 32 k-points, with a search for the band edges over many further k-points): 3.3 min on 16 vCPUs (AMD EPYC).", "Together these used 73 vCPU-minutes."]}}